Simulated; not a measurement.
{"formula": "Cd2VO3(PO4)", "space_group": "Cm", "property": "orbital make-up of the electronic states", "method": {"name": "r²SCAN, with Löwdin's projections of the states", "program": "our DFT code", "known_error": "In our tests on 61 crystals, our DFT code and VASP agreed within 0.05 eV on a centre and 1 point on a share nine times in ten, but another choice of orbitals often changes a share by 10 to 60% of itself, and typically moves a centre by 0.1 eV, or by 0.3 for an early metal's d and 0.7 for a metal's p."}, "notes": ["Our DFT code projects the states on free atoms' orbitals, made orthogonal by Löwdin's method, and our own script averages over energy, so counts and shares are approximate.", "A shell's centre is the mean energy of the middle 80% of its filled states, over all its element's atoms, and its marks are the means around their 10% and 90% points. Its count includes its share of the bonds, so a formally empty shell has one too.", "What a shell has below the lowest energy that is counted, as in the 2s bands of N, O and F, is left out, so its count can be short.", "In our tests against measurement (in arXiv:1505.05245 and arXiv:2007.11150), r²SCAN put the d states of Zn and Cd 1.6 to 3.2 eV too high.", "Energies are from the valence-band top, and states are counted down to −12 eV, or −17 for Cd 4d. A shell may have gaps between its marks, so its centre is a mean and needn't be a level. Weight in a distant band can pull a mark far out, and the centre too.", "The shares of the highest filled and the lowest empty state are means over any states that are degenerate with them. Those within 0.3 eV can differ, since a flatter band nearby can outweigh that state.", "The rest of the states lies in shells that aren't named, such as most elements' outer s, or in no orbital, as between the atoms. Most metals' empty p shells aren't projected on, so their neighbours' counts and shares take in part of that weight.", "The remaining notes are on the crystal's structure and ground state.", "In our tests on thirteen oxides of pentavalent V, the gap in r²SCAN was from 13% narrower than the measured one to 30% wider, and more often wider."], "structure": {"cell": {"a": 6.972, "b": 8.948, "c": 4.786, "beta": 102.44}, "sites": [["Cd", "4b", 0, 0.1944, 0], ["V", "2a", 0.2915, 0, 0.5864], ["P", "2a", 0.7305, 0, 0.4067], ["O", "2a", 0.133, 0, 0.2675], ["O", "2a", 0.5301, 0, 0.5077], ["O", "2a", 0.8914, 0, 0.6802], ["O", "4b", 0.2354, 0.3579, 0.2287], ["O", "4b", 0.2667, 0.1553, 0.7759]], "relaxed_in": "r²SCAN", "starting_structure": "a calculated one from the Open Quantum Materials Database"}, "values": {"filled_shells": {"Cd 4d": {"electrons_per_atom": 9.9, "centre_eV": -6.08, "lower_mark_eV": -6.7, "upper_mark_eV": -4.0}, "V 3d": {"electrons_per_atom": 2.9, "centre_eV": -3.35, "lower_mark_eV": -5.8, "upper_mark_eV": -1.8}, "P 3p": {"electrons_per_atom": 1.0, "centre_eV": -4.98, "lower_mark_eV": -6.8, "upper_mark_eV": -2.2}, "O 2p": {"electrons_per_atom": 5.0, "centre_eV": -2.57, "lower_mark_eV": -6.0, "upper_mark_eV": -0.5}}, "shares_within_0.3_eV_of_the_valence_band_top_percent": {"O 2p": 93, "Cd 4d": 5, "V 3d": 1, "the rest": 1}, "shares_within_0.3_eV_of_the_conduction_band_bottom_percent": {"V 3d": 67, "O 2p": 23, "P 3p": 1, "the rest": 9}, "shares_of_the_highest_filled_state_percent": {"O 2p": 90, "Cd 4d": 8, "V 3d": 1, "the rest": 1}, "shares_of_the_lowest_empty_state_percent": {"V 3d": 64, "O 2p": 21, "P 3p": 1, "Cd 4d": 1, "the rest": 14}}, "ground_state": {"method": "r²SCAN", "program": "our DFT code", "energy_above_hull_meV_per_atom": 0, "magnetic_order": "none"}, "run_times": {"this_property": ["Our DFT code, r²SCAN single point with density of states (11 atoms, 150 k-points, 1,200-point k-mesh for the density of states): 29 s on 16 vCPUs (AMD EPYC)."]}}